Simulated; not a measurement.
{"formula": "TaPdTe2", "space_group": "P2_1/c", "property": "Bader charges", "method": {"name": "r²SCAN+rVV10, with Bader's analysis of the density", "program": "our DFT code", "known_error": "In our tests on over 100 crystals, our DFT code's and VASP's mean charges of an element differed by 0.01 e in the median, and by about 0.3 e at most, in perchlorates, where our DFT code's match a calculation with all the electrons."}, "notes": ["Sites are numbered by element in the order of the structure's list, and are given only where an element's atoms differ by 0.05 e or more.", "A Bader charge is not an oxidation state: in a salt it's usually smaller, and in an alloy it also counts how the atoms share the space.", "Our own script averages the atoms' charges, and gives any maximum of the density on a bond between two like atoms of a non-metal or metalloid to those atoms.", "Electrons between the atoms, as in an electride, count as an atom's unless the density has a maximum there.", "The values leave out spin–orbit coupling."], "values": {"mean_charges_e": {"Pd": -0.54, "Ta": 1.27, "Te": -0.37}, "charges_of_unlike_sites_e": {"Te1": -0.4, "Te2": -0.34}, "mean_basin_volumes_Å3": {"Pd": 17.5, "Ta": 15.5, "Te": 32.4}}, "structure": {"cell": {"a": 8.401, "b": 6.339, "c": 8.339, "beta": 118.31}, "sites": [["Pd", "4e", 0.1277, 0.145, 0.0588], ["Ta", "4e", 0.0196, 0.519, 0.8054], ["Te", "4e", 0.2234, 0.7278, 0.137], ["Te", "4e", 0.3253, 0.2389, 0.4074]], "relaxed_in": "r²SCAN+rVV10", "starting_structure": "a calculated one from the Alexandria database"}, "ground_state": {"method": "r²SCAN+rVV10", "program": "our DFT code", "energy_above_hull_meV_per_atom": 51, "magnetic_order": "none"}, "run_times": {"this_property": ["Our DFT code, r²SCAN+rVV10 single point with Bader charges (16 atoms, 240 k-points): 44 s on 16 vCPUs (Intel Xeon)."]}}